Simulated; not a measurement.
{"formula": "CsNa4Br5", "space_group": "C2/m", "property": "Bader charges", "method": {"name": "r²SCAN+rVV10, with Bader's analysis of the density", "program": "our DFT code", "known_error": "In our tests on over 100 crystals, our DFT code's and VASP's mean charges of an element differed by 0.01 e in the median, and by about 0.3 e at most, in perchlorates, where our DFT code's match a calculation with all the electrons."}, "notes": ["A Bader charge is not an oxidation state: in a salt it's usually smaller, and in an alloy it also counts how the atoms share the space.", "Our own script averages the atoms' charges, and gives any maximum of the density on a bond between two like atoms of a non-metal or metalloid to those atoms.", "The remaining notes are on the crystal's structure and ground state.", "The gap of a halide in r²SCAN+rVV10 is typically 25 to 35% too narrow, by our tests."], "values": {"mean_charges_e": {"Cs": 0.82, "Na": 0.88, "Br": -0.87}, "mean_basin_volumes_Å3": {"Cs": 38.4, "Na": 10.1, "Br": 44.6}}, "structure": {"cell": {"a": 14.057, "b": 4.269, "c": 11.438, "beta": 118.1}, "sites": [["Cs", "2a", 0, 0, 0], ["Na", "4i", 0.1878, 0, 0.7551], ["Na", "4i", 0.4039, 0, 0.5951], ["Br", "2c", 0, 0, 0.5], ["Br", "4i", 0.2074, 0, 0.3288], ["Br", "4i", 0.3903, 0, 0.1462]], "relaxed_in": "r²SCAN+rVV10", "starting_structure": "a calculated one from the Alexandria database"}, "ground_state": {"method": "r²SCAN+rVV10", "program": "our DFT code", "energy_above_hull_meV_per_atom": 54, "magnetic_order": "none"}, "run_times": {"this_property": ["Our DFT code, r²SCAN+rVV10 single point with Bader charges (10 atoms, 135 k-points): 9 s on 16 vCPUs (Intel Xeon)."]}}